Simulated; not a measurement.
{"formula": "NaNpSnBr6", "space_group": "P-31c", "property": "electric field gradients and quadrupole couplings", "method": {"name": "r²SCAN+U (U = 1 eV on Np)", "program": "dft", "known_error": "In our tests on 74 crystals, none a known magnet or with a U, 83 quadrupole couplings lay typically 10% from the measured ones, but small ones can be far off, and in four salts with nearly degenerate d orbitals Fe's Mössbauer splittings were mostly 1.6 to 3 times too large."}, "notes": ["The gradients are for atoms at rest. Vzz is the tensor's principal value of largest size. A coupling is the size of eQVzz/h, for the isotope's tabulated quadrupole moment Q (Stone, IAEA, INDC(NDS)-0833, 2021).", "Spin–orbit coupling is left out, which can move the gradients at and beside Np and Sn. In our tests it moved some heavy elements' by next to nothing, and Bi's in Bi₂Se₃ by over half.", "The gradients are those of the magnetic state, whose order, uneven filling of the orbitals or slight distortion can give a site a gradient or an asymmetry that the structure's symmetry forbids. Where it makes a site's atoms differ, the largest is given. An NQR line leaves out the hyperfine field of that order, which would split it.", "The remaining notes are on the crystal's structure and ground state.", "The ground state's moments on neptunium are the spins alone, without the orbital moments that spin–orbit coupling brings. The real moments on neptunium, and their order, may be quite different, or they may vanish.", "With spin–orbit coupling a gap in r²SCAN+U is usually too narrow, so it needn't be nearer the real one than the gap without.", "r²SCAN+U can choose the wrong magnetic order, or give one to a crystal that really has none."], "caution": "The crystal's structure or ground state is in some doubt; see the notes after the results.", "values": {"sites": {"Na": {"Vzz_1e21_V_per_m2": -0.008, "asymmetry": 0.0, "isotope": "23Na", "quadrupole_coupling_size_MHz": 0.02, "highest_NQR_line_MHz": 0.01}, "Np": {"Vzz_1e21_V_per_m2": null}, "Sn": {"Vzz_1e21_V_per_m2": 0.5, "asymmetry": 0.0}, "Br": {"Vzz_1e21_V_per_m2": 15.8, "asymmetry": 0.63, "Vzz_axis": "towards a neighbouring Sn", "isotope": "79Br", "quadrupole_coupling_size_MHz": 118, "highest_NQR_line_MHz": 62.7}}}, "structure": {"cell": {"a": 7.344, "c": 13.192}, "sites": [["Na", "2c", "1/3", "2/3", 0.25], ["Np", "2d", "2/3", "1/3", 0.25], ["Sn", "2b", 0, 0, 0], ["Br", "12i", 0.0052, 0.3448, 0.6239]], "relaxed_in": "r²SCAN+U (U = 1 eV on Np)", "starting_structure": "a calculated one from the Alexandria database"}, "ground_state": {"method": "r²SCAN+U", "program": "dft", "energy_above_hull_meV_per_atom": 42, "magnetic_order": "ferromagnetic", "kind_of_order_is_decided_in_this_method": false}, "notes_on_the_results": {"notes": ["In 10²¹ V/m², Vzz comes out as −3.27 (asymmetry 0.00) at Np. That isn't given as a value, since the f shell may be partly filled, and this calculation can't be relied on for which of its orbitals are filled.", "By Löwdin's projections, Br's p orbital along the axis of Vzz holds 1.70 electrons, and the two across it 1.87 each on average. These counts move charge from anions to cations, so they compare only between sites with like neighbours, and to about 0.03 electron. In our tests an imbalance of under 0.2 electron followed the gradient poorly.", "The remaining notes are on the crystal's structure and ground state.", "The magnetic order is undecided, since the lowest states are too close to rank with confidence. The spins lie 7.3 Å or more apart and hardly couple, so they would be paramagnetic at all but the lowest temperatures.", "The gap depends on the order: in r²SCAN+U and on the same k-points, another state, with opposed spins and no net moment, has a gap that is 0.11 eV wider.", "The electrons with a U may settle in several states, and this is the lowest that a search found in this cell."]}, "run_times": {"this_property": ["r²SCAN+U single point with electric field gradients (18 atoms, 75 k-points, spin-polarised): 28 s on 16 vCPUs (Intel Xeon).", "r²SCAN+U single point (18 atoms, 75 k-points, spin-polarised): 42 s on 16 vCPUs (Intel Xeon).", "Together these used 19 vCPU-minutes."]}}